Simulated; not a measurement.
{"formula": "TmMoO4Br", "space_group": "P-1", "property": "relaxed structure and formation energy", "method": {"name": "r²SCAN", "program": "our DFT code", "known_error": "On compounds of trivalent lanthanides with 4f in the core in our tests, it missed measured volumes by 1.5% and five formation enthalpies by 0.1 eV per atom on average. Its competing phases and elements may have used any of our builds. Put on one zero, their energies agreed within 0.13 meV per atom in nine of ten, but about one magnetic run in fifty ended in another state."}, "notes": ["The hull is built from a list of measured and predicted phases of these elements, in the same method. Most of those were relaxed by a learned potential and then loosely by DFT, which in a few left the potential's cell as it was.", "A label such as Tm1 counts that element's sites, in the structure's order.", "Tm is calculated as trivalent, with its 4f electrons held in the core, so their moment and levels are left out. Its PAW file is pslibrary's, regenerated with an added f projector that was set by agreement with VASP.", "Holding 4f in the core leaves false steps in formation energy from one lanthanide to the next. In our tests against measurement, and relative to La₂O₃, the sesquioxides in plain r²SCAN are bound too weakly by 0.4 eV for each Pr, 0.25 for Nd and 0.1 for Sm, and too strongly by up to 0.1 for Tb to Er and 0.2 for Tm. Gd's and Lu's, with 4f in the valence, are 0.15 and 0.2 too weak on that scale. The steps are smaller in alloys. The energy above the hull mostly cancels these steps. A frozen 4f shell overstates the lanthanides' contraction. In our r²SCAN tests against measured cells, insulators' volumes were typically 2% too large with Pr or Nd and 1 to 2% too small with Dy to Tm, against 0.5% too large with Y, La or Lu. Tm's empty 4f level may really lie below the conduction band, and narrow the gap.", "The gap in r²SCAN is usually too narrow, unless a real 4f level lies inside it."], "caution": "Some of these results are doubtful; see the notes after them.", "structure": {"cell": {"a": 6.892, "b": 7.146, "c": 10.703, "alpha": 102.4, "beta": 108.04, "gamma": 95.41}, "sites": [["Tm", "2i", 0.122, 0.334, 0.2344], ["Tm", "2i", 0.1686, 0.0974, 0.7314], ["Mo", "2i", 0.2245, 0.8169, 0.1336], ["Mo", "2i", 0.2715, 0.5838, 0.6265], ["O", "2i", 0.0888, 0.0092, 0.1852], ["O", "2i", 0.1511, 0.6263, 0.199], ["O", "2i", 0.1564, 0.7771, 0.7037], ["O", "2i", 0.1524, 0.7366, 0.9571], ["O", "2i", 0.1666, 0.5018, 0.4478], ["O", "2i", 0.2295, 0.3903, 0.6971], ["O", "2i", 0.4621, 0.3459, 0.3317], ["O", "2i", 0.507, 0.1068, 0.7962], ["Br", "2i", 0.2356, 0.9905, 0.478], ["Br", "2i", 0.314, 0.2789, 0.0163]], "relaxed_in": "r²SCAN", "before_relaxation": {"source": "a calculated one from the Materials Project", "space_group": "P-1", "cell": {"a": 6.935, "b": 7.231, "c": 10.856, "alpha": 103.52, "beta": 107.72, "gamma": 94.68}, "sites": [["Tm", "2i", 0.1173, 0.3378, 0.2321], ["Tm", "2i", 0.1581, 0.107, 0.7304], ["Mo", "2i", 0.2294, 0.8144, 0.1343], ["Mo", "2i", 0.2729, 0.5883, 0.6269], ["O", "2i", 0.0956, 0.0144, 0.184], ["O", "2i", 0.1381, 0.6328, 0.2007], ["O", "2i", 0.1553, 0.787, 0.7034], ["O", "2i", 0.16, 0.7315, 0.9571], ["O", "2i", 0.1684, 0.5037, 0.4477], ["O", "2i", 0.2254, 0.3996, 0.6993], ["O", "2i", 0.4577, 0.3474, 0.3302], ["O", "2i", 0.4989, 0.1199, 0.7937], ["Br", "2i", 0.2369, 0.998, 0.4798], ["Br", "2i", 0.3097, 0.2806, 0.0172]]}}, "values": {"formation_energy_eV_per_atom": -2.66, "energy_above_hull_meV_per_atom": 0, "band_gap_eV": 2.24, "gap_is_direct": false, "least_direct_gap_eV": 2.49, "density_g_per_cm3": 5.63, "volume_Å3_per_atom": 17.22, "magnetic_order_without_4f_moments": "none", "dimensions_of_bonding": 3, "is_polar": false, "nearest_neighbours_Å": {"Mo–O": 1.74, "Tm–O": 2.2, "Tm–Br": 2.85}, "neighbours": {"Tm1": "6 O at 2.20 to 2.34 Å and 1 Br at 3.00 Å [1 more Br at 3.91 Å]", "Tm2": "4 O (1 at 2.21, 2 at 2.23 and 1 at 2.35 Å) and 3 Br (2 at 2.85 and 1 at 2.89 Å)", "Mo1 and Mo2": "4 O at 1.74 to 1.83 Å [MoO₄ tetrahedron, angles 105 to 115°]", "O1 and O3": "1 Mo at 1.82 to 1.83 Å and 2 Tm at 2.23 to 2.35 Å", "O2, O4, O5, O6, O7 and O8": "1 Mo at 1.74 to 1.76 Å and 1 Tm at 2.20 to 2.25 Å", "Br1": "2 Tm at 2.85 and 2.89 Å (107° apart)", "Br2": "2 Tm at 2.85 and 3.00 Å (135° apart)"}, "shortest_distances_of_other_pairs_Å": {"Tm–Mo": 3.49, "Tm–Tm": 3.66, "Mo–Mo": 3.78}, "lowest_mixture_of_other_formulas": [{"formula": "Tm2Mo3O12", "space_group": "C2/c", "share_of_atoms": 0.809, "formation_energy_eV_per_atom": -2.752, "structure_is_by_analogy": true}, {"formula": "TmBr3", "space_group": "C2/m", "share_of_atoms": 0.191, "formation_energy_eV_per_atom": -2.151, "structure_is_by_analogy": true}], "energy_above_that_mixture_meV_per_atom": -22}, "notes_on_the_results": {"notes": ["DFT reaches this structure both by itself and after a learned potential has taken the relaxation's first steps. No distortion of lower symmetry was looked for, except any that an order of spins or orbitals brings, so the crystal may be unstable against one.", "Through its 6 O and 1 Br, Tm1 shares an edge with 1 Tm, and corners with 1 Tm and 6 Mo. Through its 4 O and 3 Br, Tm2 shares edges with 2 Tm, and corners with 1 Tm and 4 Mo. Through its 4 O, each Mo shares corners with 5 Tm.", "The formation energy is relative to hcp Tm (taken without spin, though weak 5d moments would lower that metal by about 25 meV per atom in r²SCAN with 4f frozen), bcc Mo, O₂ molecules and solid Br₂.", "Learned potentials relaxed some other structures of this formula and put them higher, and DFT didn't calculate them, so one may still be lower. The nearest is in space group Pc, and is estimated to lie about 50 meV per atom higher.", "The relaxed crystal is itself among the listed phases, one from the Materials Project, and the Materials Project or the COD lists a sample in its space group.", "No moments survive from a start with parallel spins.", "The band gap is indirect, from the zone-boundary point k = (0, 0.5, −0.5) to the zone-boundary point k = (0.5, 0, −0.5). The least direct gap lies at the zone-boundary point k = (0, 0.5, −0.5). Here k is in the reciprocal axes of the conventional cell."]}, "run_times": {"relaxation_and_ground_state": ["The learned potential PET-OMat, first guess at the structure, which DFT may not use (28 atoms): 16 s on 4 vCPUs (AMD EPYC).", "Our DFT code, r²SCAN single point, 3 runs (28 atoms): from 15 s (24 k-points, spin-polarised) to 19 s (84 k-points) on 16 vCPUs (AMD EPYC), summing to 51 s.", "Our DFT code, r²SCAN relaxation, 2 runs (28 atoms): 12 s (12 k-points, 5 steps) and 19 s (24 k-points, 6 steps) on 16 vCPUs (AMD EPYC).", "Our DFT code, r²SCAN single point with band energies, 2 runs (28 atoms, 24 k-points): 17 s (bands at 52 k-points) and 71 s (bands at 88 k-points) on 16 vCPUs.", "Together these used 46 vCPU-minutes."]}}